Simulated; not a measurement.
{"film": "amorphous In–Ga–Zn oxide (In:Ga:Zn = 1:3:2)", "defect": "one added Cl", "series": "Added Cl atoms in amorphous In–Ga–Zn oxide (In:Ga:Zn = 1:3:2), from site to site", "method": "Plane-wave PAW DFT in our DFT code, at the one k-point (¼, ¼, ¼) and at the film's own fixed lattice. r²SCAN found the structures, with the middle of a smooth cutoff at 330 eV in the searches and then at 540 eV. HSE06, DD-PBE0 and HISS are single points at those structures, at 510 eV. DD-PBE0 has 1/ε∞ = 0.294 of exact exchange, by the film's calculated ε∞, and HISS is a double range-separated hybrid. An even number of electrons was relaxed without spin, and then tested for a lower magnetic state in r²SCAN, but not in the hybrids. \"HSE06, relaxed\" is no single point, but has each structure converged again in HSE06. At each charge DFT relaxed starting structures about the site. Where a first round of those gave a form of the wanted sort, with an even number of electrons, a learned potential proposed more. The lowest form of that sort was taken, which needn't be the lowest in the cell. Where hops were searched, it then settled, step by step, into any lower minimum that it reaches with its charge kept, either over less than 0.2 eV or, if that minimum is no hop away, by a way no higher than its lowest hop. The film wasn't annealed about it. Only the ion Cl⁻ was searched, between the film's atoms or in the place of an O that it pushes out. The first starts lay within about 3.5 Å of the chosen O, and were followed wherever they relaxed to. A formation energy has the Fermi level at the same method's conduction edge, counts Cl from ½Cl₂ at rest, and has Kumagai and Oba's correction for a charge's images. The edges are from a 2×2×2 mesh through Γ. Electrons that spread over more than a quarter of the atoms are the band's, and give no value. Atoms' charges and spins, lengths and harmonic wavenumbers are r²SCAN's, the last with all but the defect's own atoms held. A free energy adds the ideal gases, those atoms' modes and an O₂'s spin states, less the chosen O's three modes for each O of the film that those atoms include or replace, and no other change in the film's vibrations or edges. To see whether the glass itself had relaxed, each of r²SCAN's forms was undone and relaxed, which can miss a gain. A form one hop away wasn't, and may include one. It's the end of a hop that was recorded, and others may end lower. In, Ga and Zn count as bonded to O, F or N within 2.65, 2.35 and 2.5 Å, and to Cl within 0.35 more. Two anions are bonded within 2.1 Å, or 2.3 with Cl. A metal's count of O leaves out an added O₂. Its bond to O is broken or made if it passes that length by 0.15 Å on both sides. Coordinates are in Å from the middle of the defect's anions, or from the O that has most of a lone hole, as are a form's distances to the chosen site and to other forms. The film's change leaves out any atom that is added or taken out, with its bonds.", "film's_making": "The film is modelled by 8 cubic, periodic and stoichiometric cells of 168 atoms, with no surface and no hydrogen of their own. A learned potential cooled each from a melt, at 10 K/ps from 1,900 to 700 K, at no pressure. r²SCAN relaxed the cells to zero pressure, though a cube keeps a shear stress of about 1 GPa, and aged them: it put a vacancy (neutral, and +2) or a proton at each O, or a hydride beside each metal atom, relaxed, undid that and relaxed again, and kept any form that was over 0.04 eV lower with no O–O or metal–metal bond. A wider search can still find lower ones. A sputtered or ALD film isn't made so, and its structure may differ.", "known_errors": "At 30 sites of ten such defects in three compositions, r²SCAN's search was repeated with up to twice the starts and other random shakes. Of their 55 forms, 51 kept their energy within 0.05 eV. The other four differed by 0.3 to 0.5 eV (20 to 35% of r²SCAN's mean gap), two each way, so a search can miss a lower form. In cells four times as large, relaxed again in r²SCAN at the lower cutoff and with no new search, 55 formation energies moved by 0.13 eV, and 39 levels by 0.12 (root mean squares; both about 9% of that gap). Those of charged added O, of two holes and of two trapped electrons moved by up to 0.5. At the same structures, 16 r²SCAN levels differed in VASP by 0.04 eV, and 47 formation energies by 0.08 (root mean squares; 3 and 6% of that gap).", "lab_check": "No energy or level of this defect in an amorphous film was compared with a measurement, so those and their trends with composition are unchecked. In crystals, the enthalpies of making ZnCl₂, GaCl₃ and InCl₃ from their metals' oxides and Cl₂, with O₂ given off, were compared with measured ones, at 298 K and with r²SCAN's harmonic modes. HSE06's were 0.06 eV off for each Cl (a root mean square; 25% of these small enthalpies), within our bar of 0.2 eV, r²SCAN's 28%, DD-PBE0's 24% and HISS's 9%. HSE06's changes between metals were off by 12% of the measured changes, within our bar of 50%. None has dispersion, which would lower these open crystals, so errors may cancel there. HSE06's gap of amorphous InGaZnO₄ is 21% under measured ones, and DD-PBE0's and HISS's are 8 to 9% over.", "cell": {"atoms": "In12 Ga36 Zn24 O96", "side_Å": 12.77, "film's_density_g/cm³": 5.48}, "site": "cell 6, site 122, an O that was chosen at random, apart from its cell's others", "cell's_gap_eV": {"r²SCAN": 1.71, "HSE06": 2.84, "DD-PBE0": 3.98, "HISS": 3.83, "HSE06, relaxed": 2.96}, "calculated_static_permittivity_in_the_correction": 11.3, "charges": [{"charge": "−1", "starting_structures": "45", "it_is": "a chloride ion", "its_anions": [{"atom": "Cl", "its_metals_(and_how_many_O_each_has)": "Zn at 2.35 Å (4 O), In at 2.54 Å (5 O), In at 2.67 Å (5 O)", "Bader_charge_e": -0.66}], "from_the_chosen_site_Å": 5.24, "film's_change": {"furthest_move": "O by 0.96 Å", "move_over_0.5_Å": "2 O and 1 In", "bonds_broken": "1 In–O"}, "atoms_within_3.5_Å_xyz": "Cl 0.00 0.00 0.00; Zn 0.85 0.83 2.03; In -1.92 1.29 -1.04; In -1.85 -1.36 1.36; O -0.33 1.47 -2.43; O -2.81 -0.47 -0.32; O 2.57 0.79 1.08; O 0.03 -1.23 2.63; O 1.75 -0.54 -2.36; Ga -0.12 -0.44 -2.99; O 2.11 -2.22 0.14; O -0.89 -3.05 0.46; O -0.25 2.34 2.21; O -0.09 -2.30 -2.27; Zn 0.95 -2.72 1.66; Ga 3.19 -0.89 0.74; Ga 1.70 -2.39 -1.71", "its_own_atoms'_wavenumbers_cm⁻¹": [293, 227, 184], "formation_energy_eV": {"r²SCAN": -0.62, "HSE06": -0.5, "DD-PBE0": -1.06, "HISS": -1.01, "HSE06, relaxed": -0.57}, "of_which_the_images'_correction_in_r²SCAN_eV": 0.11, "to_add_for_a_free_energy_eV": {"against": "1 bar of Cl₂", "100 °C": 0.36}}], "note_on_the_runs": "A run of rough relaxations has up to four, with the time of all and the steps of the longest.", "run_times": ["rough r²SCAN relaxations of a search, in our DFT code, 13 runs (168 to 169 atoms): 133 to 1,150 s each on 4 vCPUs (AMD EPYC, Intel Xeon).", "relaxations with a learned potential, and not DFT (169 atoms): 5 s on one shared H100.", "r²SCAN relaxation and single point, in our DFT code, 2 runs (168 to 169 atoms): 173 to 572 s each on 8 vCPUs (AMD EPYC, Intel Xeon).", "single points in HSE06, DD-PBE0, HISS, with the search for lower states, in our DFT code (169 atoms): 57 s on one H100.", "HSE06 relaxation and single point, in our DFT code (169 atoms): 25 s on one H100.", "r²SCAN force constants by finite differences, in our DFT code, 2 runs (168 to 169 atoms): 238 to 808 s each on 8 vCPUs (AMD EPYC, Intel Xeon).", "the molecule Cl₂ in each method, with its modes, in our DFT code (2 atoms): 507 s on 8 vCPUs (Intel Xeon).", "rough r²SCAN relaxations of a search, in our DFT code (168 atoms): 54 s on 8 vCPUs (AMD EPYC).", "single points in HSE06, DD-PBE0, HISS, with the search for lower states, in our DFT code (168 atoms): 40 s on one H200.", "HSE06 relaxation and single point, in our DFT code (168 atoms): 32 s on one H200.", "single points in r²SCAN, HSE06, DD-PBE0, HISS, with the search for lower states, in our DFT code (168 atoms): 119 s on one H200.", "single points in HSE06, with the search for lower states, in our DFT code (168 atoms): 43 s on one H200."]}